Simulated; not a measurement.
{"series": "SiH2OCH(CH2N(CH3)2)(CH3)* → SiHOCH(CH2N(CH3)2)(CH3)* + H*, on the clean faces of conductors", "what_changes": "the face", "about": "These values are gathered from the members' own records, and the series may have further members that aren't given here. A pair of members is compared in the methods that have both. The methods disagree on it if two put it in opposite orders, each by more than any stated margin, and it's otherwise too close to tell if one is within that margin. Signs are counted likewise. A percentage is null where the mean size is within the margin. Agreement between methods doesn't show that they're right.", "quantities": [{"quantity": "the reaction's energy, in eV", "methods_and_checks": ["Plane-wave PAW DFT. rev-vdW-DF2 made the structures and vibrations, from starts that learned potentials proposed, and r²SCAN+rVV10, optB88-vdW and RPBE are single points on those structures. optB88-vdW is close kin to rev-vdW-DF2, so their agreement shows little, and RPBE has no dispersion, so it binds large fragments too weakly. A star marks what is adsorbed. Each fragment is alone in its cell on a clean face, where a film that grows is crowded and rough. Energies are electronic, with no zero-point energy unless they say so. Against 9 binding energies of H, O and small molecules on Ru, Rh and Ir, derived from measurements, the mean absolute error was 0.33 eV (29% of the mean size) in rev-vdW-DF2, 0.49 (43%) in r²SCAN+rVV10, 0.33 (29%) in optB88-vdW and 0.29 (25%) in RPBE. In rev-vdW-DF2, all of them were too strong. RPBE's error is mostly that of NH₃ and two alkanes, which it binds too weakly or not at all. In rev-vdW-DF2, 7 differences between them of over 0.2 eV (0.61 on average) were 25% off, and 100% had the right sign. So rev-vdW-DF2 missed our pass mark (0.2 eV and 25%, with differences under 50% off and 85% right in sign). Trends between faces are barely tested. No measured case had a halogen, a precursor or a large ligand, or was on Mo or a compound."], "members": [{"member": "Cu(111)", "rev-vdW-DF2": -0.06, "r²SCAN+rVV10": -0.1, "optB88-vdW": 0.0, "RPBE": -0.07}, {"member": "Ni(111)", "rev-vdW-DF2": -0.42, "r²SCAN+rVV10": -0.33, "optB88-vdW": -0.4, "RPBE": -0.38}, {"member": "NiSi(010)", "rev-vdW-DF2": -0.39, "r²SCAN+rVV10": -0.48, "optB88-vdW": -0.49, "RPBE": -0.55}, {"member": "NiSi(111)", "note": "SiHOCH(CH2N(CH3)2)(CH3)* moves an atom of the slab by 1.09 Å, so it doesn't simply lie on the face as that was cut.", "rev-vdW-DF2": -0.42, "r²SCAN+rVV10": -0.62, "optB88-vdW": -0.33, "RPBE": -0.42}, {"member": "NiSi₂(111)", "rev-vdW-DF2": 0.28, "r²SCAN+rVV10": 0.2, "optB88-vdW": 0.36, "RPBE": 0.21}, {"member": "δ-Ni₂Si(100)", "r²SCAN+rVV10": 0.41, "optB88-vdW": 0.32, "RPBE": 0.27}]}, {"quantity": "the barrier, as the rise from the reactants to the highest of them, the top and the products, in eV", "methods_and_checks": ["Plane-wave PAW DFT. rev-vdW-DF2 made the structures and vibrations, from starts that learned potentials proposed, and r²SCAN+rVV10, optB88-vdW and RPBE are single points on those structures. optB88-vdW is close kin to rev-vdW-DF2, so their agreement shows little, and RPBE has no dispersion, so it binds large fragments too weakly. A star marks what is adsorbed. Each fragment is alone in its cell on a clean face, where a film that grows is crowded and rough. Energies are electronic, with no zero-point energy unless they say so. Against 15 barriers of small molecules on Ru, Rh, Ir and NiAl, derived from measurements (three are those of functionals that match molecular beams, one of them RPBE), the mean absolute error was 0.41 eV (46% of the mean size) in rev-vdW-DF2, 0.50 (55%) in r²SCAN+rVV10, 0.35 (39%) in optB88-vdW and 0.16 (18%) in RPBE. On average rev-vdW-DF2 put the 7 from the gas 0.56 eV (77%) too low, the 5 splittings on the surface 0.29 eV (31%) too low and the 3 recombinations 0.28 eV (22%) too high. In rev-vdW-DF2, 29 differences between them of over 0.2 eV (0.87 on average) were 58% off, and 86% had the right sign. So rev-vdW-DF2 missed our pass mark (0.2 eV and 25%, with differences under 50% off and 85% right in sign). RPBE met it. Trends between faces are barely tested. No measured case had a halogen, a precursor or a large ligand, or was on Mo or a silicide."], "members": [{"member": "Cu(111)", "rev-vdW-DF2": 0.17, "r²SCAN+rVV10": 0.18, "optB88-vdW": 0.23, "RPBE": 0.17}, {"member": "Ni(111)", "rev-vdW-DF2": 0.03, "r²SCAN+rVV10": 0.07, "optB88-vdW": 0.05, "RPBE": 0.04}, {"member": "NiSi(010)", "note": "Further bonds part past its top.", "r²SCAN+rVV10": 0.37, "optB88-vdW": 0.29, "RPBE": 0.21}, {"member": "NiSi(111)", "note": "SiHOCH(CH2N(CH3)2)(CH3)* moves an atom of the slab by 1.09 Å, so it doesn't simply lie on the face as that was cut. ", "rev-vdW-DF2": 0.3, "r²SCAN+rVV10": 0.22, "optB88-vdW": 0.36, "RPBE": 0.24}, {"member": "NiSi₂(111)", "rev-vdW-DF2": 0.98, "r²SCAN+rVV10": 1.06, "optB88-vdW": 1.04, "RPBE": 0.87}, {"member": "δ-Ni₂Si(100)", "rev-vdW-DF2": 0.32, "r²SCAN+rVV10": 0.41, "optB88-vdW": 0.43, "RPBE": 0.43}]}]}